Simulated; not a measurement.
{"formula": "NaPuVCl6", "space_group": "P-31c", "property": "band gap", "method": {"name": "HSE06, without phonons or spin–orbit coupling", "program": "dft", "known_error": "We have no test on such magnets, and in our tests on four magnetic dioxides of actinides HSE06 missed the measured gap by 0.3 eV on average."}, "notes": ["The least direct gap is taken within one spin.", "Excitations within a partly filled d shell can absorb light far below this gap.", "Spin–orbit coupling, which is left out, splits a partly filled f shell, and may change this gap markedly.", "The remaining notes are on the crystal's structure and ground state.", "A partly filled 5f shell has several states in r²SCAN, and a calculation can end in one that is up to 0.1 eV per atom above the lowest, with another gap and another ranking of the magnetic orders.", "r²SCAN puts the filled 5f levels of plutonium too high and the empty ones too low, so the real gap may be much wider than r²SCAN's, as it was by 1.5 to 2 eV in our tests of three dioxides.", "r²SCAN+U+rVV10 can choose the wrong magnetic order, or give one to a crystal that really has none."], "caution": "The crystal's structure or ground state is in some doubt; see the notes after the results.", "structure": {"cell": {"a": 6.651, "c": 11.989}, "sites": [["Na", "2b", 0, 0, 0], ["Pu", "2c", "1/3", "2/3", 0.25], ["V", "2d", "2/3", "1/3", 0.25], ["Cl", "12i", 0.0266, 0.3618, 0.6289]], "relaxed_in": "r²SCAN+U+rVV10 (U = 1 eV on V)", "starting_structure": "a calculated one from the Alexandria database"}, "values": {"band_gap_eV": 2.76, "gap_type": "between opposite spins", "valence_top_at": "L", "conduction_bottom_at": "L", "least_direct_gap_eV": 2.79, "least_direct_gap_at": "L", "band_gap_with_spin_orbit_eV": null, "sizes_of_the_largest_moments_within_atomic_spheres_μB": {"Pu": 4.72, "V": 2.49}}, "ground_state": {"method": "r²SCAN+U+rVV10", "program": "dft", "energy_above_hull_meV_per_atom": 38, "band_gap_eV": 1.04, "band_gap_with_spin_orbit_eV": 0.91, "magnetic_order": "ferrimagnetic", "kind_of_order_is_decided_in_this_method": false}, "notes_on_the_results": {"notes": ["The valence top is in the majority spin, and the conduction bottom in the other.", "HSE06 with spin–orbit coupling isn't set up here for magnets. The change that the coupling makes in r²SCAN+U+rVV10 would leave a gap of 2.63 eV, but what it does to this partly filled shell there needn't hold in HSE06.", "The remaining notes are on the crystal's structure and ground state.", "The ground state's moments on plutonium are the spins alone, without the orbital moments that spin–orbit coupling brings. The real moments on plutonium, and their order, may be quite different, or they may vanish.", "A distortion to a lower symmetry strains the crystal by up to 0.4% and shifts atoms by up to 0.01 Å, which is averaged out in the structure that is given."]}, "run_times": {"this_property": ["HSE06 single point with band energies, 2 runs (18 atoms, 18 k-points, bands at 6 k-points, spin-polarised): 20 to 32 min each on 16 vCPUs (Intel Xeon).", "PBEsol+U single point, 2 runs (18 atoms, 12 k-points, spin-polarised): 69 s to 3.8 min each on 4 vCPUs (Intel Xeon).", "PBEsol+U search for the lowest filling of the orbitals (18 atoms, 12 k-points, spin-polarised, light settings): 7.4 min on 4 vCPUs (Intel Xeon).", "Together these used 15 vCPU-hours."]}}